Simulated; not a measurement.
{"material": "amorphous SiO₂/largely crystalline HfO₂ with an oxide layer of 50% Y and 50% Zr", "family": "dipole layers between amorphous silica and largely crystalline hafnia", "design": {"dopant": "Y", "codopant": "Zr", "share": 50}, "added_cations_1e14_per_cm2": {"Y": 3.63, "Zr": 3.63}, "method": "Learned potentials made this structure. NEP89 quenched the two films, and PET-MAD relaxed them, and then, with every mass set to 25 u, melted the middle of the stack at 5000 K, held it at 3200 K for 4.5 ps, cooled it to 1400 K in 9 ps and then to 100 K, and relaxed it. r²SCAN at 500 eV (PAW, Γ point, dipole correction) then relaxed it for up to 12 steps, towards 0.12 eV/Å. Atoms tagged 0 stayed where the potentials put them, and those tagged 2 moved as one body. The undoped stacks' and crystalline oxides' values were calculated beforehand in the DFT code, with the same PAW files. A threshold shift is the vacuum step of a blank, which is the same stack with a layer of HfO₂, less this stack's.", "check_against_measurements": "This method missed its check: for six elements, differences between mean shifts were 0.32 V off, where 0.25 was allowed and predicting no change gives 0.44. That supports a large change's direction, and not its size. The other quantities are unchecked. Measured with Y alone, in other stacks: −0.14 V for 0.1 nm of its oxide, and −0.22 V for 0.7 nm (Zheng et al., IEEE Transactions on Electron Devices, 2022). No measured shift was compared for Zr.", "limits": "There is no silicon channel, gate metal or fixed charge, and the layer was put at the interface by hand. The potentials have no explicit long-range electrostatics. PET-MAD's energies favour large dipoles more than r²SCAN's do, so it probably exaggerates differences between layers. The slab's free faces can set its gap. The melt's height is fixed by an assumed volume for each oxide, which the added thickness mostly repeats.", "note": "This is one small glass. Its step scatters from glass to glass by 0.6 to 1.2 V, depending on the layer, so only the mean of many is a prediction. A state's shares are as the DFT code divides it among the atoms, and another division would give other shares.", "zero_of_the_shifts": "The blank only adds HfO₂ to HfO₂, which should shift nothing, yet its vacuum step lies 0.26 ± 0.05 V from that of the stack with no layer, for an unknown cause. So the zero of these shifts is unsure by about that much, and those from the blank were mostly more negative than the measured ones.", "threshold_shift_of_all_cells_V": {"mean": -0.286, "standard_error": 0.068, "cells": 128, "mean_from_the_stack_with_no_layer": -0.021}, "r2SCAN": {"vacuum_step_hafnia_less_silica_eV": -2.249, "slab_gap_eV": 2.99, "highest_filled_state_shares": {"O": 0.95, "Si": 0.03, "Hf": 0.0, "Zr": 0.01, "Y": 0.01}, "lowest_empty_state_shares": {"O": 0.41, "Si": 0.0, "Hf": 0.58, "Zr": 0.0, "Y": 0.01}, "threshold_shift_V": 0.665, "largest_force_left_eV_per_angstrom": 0.112, "dopants": {"Y": {"effective_coordination_number": 5.04, "oxygen_bond_angstrom": 2.267, "share_of_its_oxygens_on_Si": 0.64, "share_of_its_oxygens_on_Hf": 0.36}, "Zr": {"effective_coordination_number": 5.23, "oxygen_bond_angstrom": 2.077, "share_of_its_oxygens_on_Si": 0.57, "share_of_its_oxygens_on_Hf": 0.43}}, "Si_O_Si_bridges": 37, "oxygens_on_one_Si": 22, "O_O_bonds": 0}, "structure_from_the_learned_potentials": {"cell_angstrom": [10.5, 10.5, 29.0], "elements": "O O Si O O O O Si O O O Si O O O Si O Si Si O O O O O O O Si O Si Si O O O Si O O Si O Si O Si O O O O Si O O Si O Si O O O O Si O O Si O O Si Si O O Si Si O Si Si O O O Hf O Hf O Hf Hf Hf Hf Hf O O O O O Hf O O O O O O O Hf O Hf O Hf O Hf O O Hf O Hf O Hf O O O Hf O O O O Hf O O O O O Hf O Hf Hf O O O Hf O Hf O O O O Hf O Hf O O O O Zr O O Y O O O Y O Zr Zr O O Y Zr O O O Y O O O", "tags": "0111011001111001111101001101100101010000011001100000110001111011000011011112221212222212111212112221222111221211112221221212112112111111222221211111111111111111111111", "positions_angstrom": [[8.967, 6.445, 8.12], [1.874, 9.223, 14.945], [2.905, 3.347, 14.697], [4.797, 6.867, 9.658], [9.405, 0.626, 8.006], [2.142, 4.657, 14.119], [9.408, 5.121, 10.351], [9.169, 3.607, 6.251], [5.308, 5.463, 5.292], [2.015, 5.599, 18.953], [1.04, 7.295, 13.378], [7.439, 9.145, 11.017], [3.895, 8.23, 16.287], [7.286, 8.563, 7.883], [1.901, 3.538, 7.533], [3.194, 9.638, 15.785], [8.539, 10.247, 10.473], [2.069, 4.302, 8.921], [9.708, 10.221, 9.338], [2.943, 9.582, 9.726], [4.008, 9.13, 7.372], [3.71, 4.568, 8.956], [6.119, 5.39, 7.725], [0.86, 5.498, 8.793], [4.442, 1.012, 11.612], [10.186, 9.586, 13.619], [3.455, 10.267, 8.368], [7.113, 0.953, 12.606], [1.642, 9.341, 10.669], [6.698, 5.622, 6.173], [3.082, 10.198, 5.21], [0.596, 10.49, 10.099], [2.336, 0.606, 7.544], [1.136, 8.957, 13.527], [7.866, 4.524, 5.826], [1.932, 2.29, 15.424], [9.377, 0.523, 6.379], [7.292, 7.122, 5.817], [1.704, 3.716, 5.93], [3.676, 7.601, 5.077], [1.979, 0.696, 5.949], [1.967, 9.573, 12.255], [5.364, 7.117, 12.379], [3.804, 6.419, 7.257], [4.608, 0.813, 8.891], [5.514, 4.512, 16.233], [6.033, 9.737, 10.477], [8.884, 2.026, 5.927], [8.414, 7.812, 8.794], [9.402, 3.874, 7.836], [4.685, 5.792, 8.448], [0.396, 0.261, 5.801], [1.857, 3.728, 10.39], [6.593, 1.059, 15.202], [2.661, 4.949, 5.367], [9.754, 5.168, 8.741], [0.123, 4.007, 5.568], [10.309, 4.895, 12.745], [7.019, 2.403, 11.854], [8.397, 3.226, 11.8], [7.778, 7.723, 10.262], [7.172, 8.71, 6.25], [8.925, 4.747, 11.892], [6.397, 2.022, 10.364], [8.358, 9.813, 5.88], [4.127, 9.036, 5.756], [3.829, 6.07, 5.674], [2.122, 2.226, 5.373], [4.877, 6.175, 11.162], [5.386, 0.7, 10.327], [5.762, 9.239, 5.584], [9.74, 8.721, 8.736], [0.323, 7.034, 20.619], [5.566, 5.423, 19.616], [5.522, 0.042, 18.756], [3.809, 9.419, 22.388], [0.308, 5.538, 23.868], [2.056, 1.583, 23.492], [7.64, 1.64, 16.753], [7.304, 4.175, 22.398], [5.698, 8.715, 19.429], [2.057, 6.835, 23.496], [9.047, 5.586, 21.917], [7.309, 7.983, 23.923], [9.045, 0.335, 21.905], [0.307, 7.981, 23.919], [4.257, 6.972, 19.465], [0.307, 4.172, 22.394], [7.936, 1.522, 19.377], [3.53, 2.571, 13.432], [7.02, 3.964, 20.202], [5.56, 8.305, 22.108], [2.075, 8.209, 18.424], [2.056, 5.584, 21.913], [3.597, 9.275, 20.28], [0.335, 2.178, 16.545], [7.304, 2.73, 23.921], [7.306, 9.421, 22.389], [9.053, 3.059, 22.105], [8.924, 7.05, 20.15], [9.056, 8.305, 22.104], [0.306, 9.42, 22.39], [7.301, 0.288, 23.863], [0.43, 9.747, 20.242], [9.187, 10.3, 19.254], [1.329, 3.464, 17.831], [9.052, 1.584, 23.491], [5.555, 3.058, 22.107], [2.151, 3.507, 19.58], [5.558, 5.587, 21.915], [6.459, 7.896, 17.796], [3.054, 1.673, 19.495], [3.253, 6.793, 17.408], [9.154, 3.02, 17.662], [3.808, 0.285, 23.861], [2.058, 3.056, 22.102], [0.307, 2.728, 23.914], [8.868, 3.353, 19.556], [5.554, 0.336, 21.903], [3.807, 7.98, 23.919], [6.898, 6.786, 20.099], [2.057, 8.306, 22.104], [7.498, 9.32, 20.289], [5.558, 6.834, 23.501], [7.468, 8.778, 12.575], [8.166, 8.129, 16.901], [5.555, 1.581, 23.491], [8.264, 10.185, 17.338], [4.063, 4.084, 20.242], [0.299, 0.288, 23.861], [2.114, 10.375, 18.988], [7.961, 5.774, 12.667], [2.172, 7.308, 20.176], [1.125, 7.842, 10.528], [9.162, 5.398, 18.981], [9.567, 6.645, 16.327], [7.304, 5.538, 23.879], [9.056, 6.836, 23.5], [3.804, 2.728, 23.921], [3.807, 4.172, 22.395], [2.054, 0.333, 21.908], [2.764, 10.457, 17.129], [3.807, 5.538, 23.87], [1.707, 6.155, 16.35], [0.544, 5.694, 14.566], [3.391, 5.642, 11.613], [7.542, 8.362, 15.04], [4.056, 3.438, 11.353], [0.308, 0.788, 18.213], [5.889, 3.065, 12.806], [6.157, 5.6, 15.207], [5.433, 1.692, 19.95], [9.224, 1.466, 15.54], [0.153, 5.299, 17.498], [6.793, 6.952, 13.7], [9.311, 8.283, 18.644], [6.456, 3.355, 16.909], [1.299, 5.96, 11.364], [5.13, 1.232, 13.641], [5.678, 4.812, 10.894], [0.266, 3.601, 20.327], [4.159, 3.811, 15.643], [8.294, 10.3, 14.059], [4.913, 5.354, 17.584], [4.152, 10.444, 14.774], [10.432, 4.182, 15.805]]}, "structure_after_r2SCAN": {"cell_angstrom": [10.5, 10.5, 29.0], "elements": "O O Si O O O O Si O O O Si O O O Si O Si Si O O O O O O O Si O Si Si O O O Si O O Si O Si O Si O O O O Si O O Si O Si O O O O Si O O Si O O Si Si O O Si Si O Si Si O O O Hf O Hf O Hf Hf Hf Hf Hf O O O O O Hf O O O O O O O Hf O Hf O Hf O Hf O O Hf O Hf O Hf O O O Hf O O O O Hf O O O O O Hf O Hf Hf O O O Hf O Hf O O O O Hf O Hf O O O O Zr O O Y O O O Y O Zr Zr O O Y Zr O O O Y O O O", "tags": "0111011001111001111101001101100101010000011001100000110001111011000011011112221212222212111212112221222111221211112221221212112112111111222221211111111111111111111111", "positions_angstrom": [[8.967, 6.445, 8.12], [1.658, 9.364, 14.913], [2.825, 3.452, 14.627], [4.789, 6.895, 9.633], [9.405, 0.626, 8.006], [2.171, 4.832, 14.072], [9.372, 5.124, 10.338], [9.169, 3.607, 6.251], [5.308, 5.463, 5.292], [1.601, 5.822, 18.946], [0.854, 7.423, 13.333], [7.45, 9.168, 11.011], [3.59, 8.385, 16.329], [7.286, 8.563, 7.883], [1.901, 3.538, 7.533], [2.956, 9.798, 15.767], [8.539, 10.272, 10.468], [2.066, 4.3, 8.91], [9.706, 10.23, 9.328], [2.95, 9.596, 9.736], [4.008, 9.13, 7.372], [3.709, 4.57, 8.961], [6.119, 5.39, 7.725], [0.86, 5.498, 8.793], [4.396, 1.052, 11.591], [10.062, 9.779, 13.512], [3.455, 10.267, 8.368], [7.027, 1.009, 12.648], [1.63, 9.381, 10.649], [6.698, 5.622, 6.173], [3.082, 10.198, 5.21], [0.595, 10.525, 10.076], [2.336, 0.606, 7.544], [0.983, 9.08, 13.468], [7.866, 4.524, 5.826], [1.757, 2.461, 15.31], [9.377, 0.523, 6.379], [7.292, 7.122, 5.817], [1.704, 3.716, 5.93], [3.676, 7.601, 5.077], [1.979, 0.696, 5.949], [1.909, 9.638, 12.242], [5.352, 7.186, 12.341], [3.804, 6.419, 7.257], [4.608, 0.813, 8.891], [5.325, 4.685, 16.231], [6.034, 9.768, 10.506], [8.884, 2.026, 5.927], [8.414, 7.812, 8.794], [9.402, 3.874, 7.836], [4.685, 5.792, 8.448], [0.396, 0.261, 5.801], [1.854, 3.739, 10.384], [6.382, 1.253, 15.228], [2.661, 4.949, 5.367], [9.754, 5.168, 8.741], [0.123, 4.007, 5.568], [10.336, 4.891, 12.67], [6.964, 2.45, 11.875], [8.348, 3.262, 11.843], [7.781, 7.74, 10.267], [7.172, 8.71, 6.25], [8.914, 4.772, 11.887], [6.371, 2.051, 10.379], [8.358, 9.813, 5.88], [4.127, 9.036, 5.756], [3.829, 6.07, 5.674], [2.122, 2.226, 5.373], [4.868, 6.221, 11.136], [5.37, 0.72, 10.329], [5.762, 9.239, 5.584], [9.737, 8.723, 8.747], [-0.08, 7.251, 20.649], [5.206, 5.64, 19.569], [5.163, 0.262, 18.757], [3.42, 9.642, 22.339], [-0.081, 5.761, 23.819], [1.668, 1.806, 23.442], [7.443, 1.863, 16.726], [6.916, 4.398, 22.349], [5.315, 8.934, 19.42], [1.669, 7.058, 23.447], [8.659, 5.808, 21.867], [6.921, 8.206, 23.874], [8.656, 0.558, 21.856], [-0.082, 8.204, 23.87], [3.864, 7.152, 19.427], [-0.082, 4.395, 22.344], [7.704, 1.758, 19.089], [3.436, 2.66, 13.369], [6.632, 4.145, 20.162], [5.171, 8.528, 22.058], [1.708, 8.423, 18.365], [1.667, 5.807, 21.864], [3.224, 9.492, 20.235], [0.173, 2.389, 16.445], [6.916, 2.953, 23.871], [6.918, 9.644, 22.339], [8.665, 3.282, 22.055], [8.536, 7.281, 20.124], [8.667, 8.528, 22.055], [-0.083, 9.643, 22.34], [6.913, 0.511, 23.813], [0.082, 9.934, 20.182], [8.874, 10.489, 19.128], [1.161, 3.66, 17.719], [8.664, 1.807, 23.441], [5.166, 3.281, 22.058], [1.787, 3.744, 19.515], [5.17, 5.81, 21.865], [6.062, 8.106, 17.797], [2.701, 1.882, 19.459], [2.882, 6.949, 17.397], [9.05, 3.43, 17.618], [3.42, 0.508, 23.812], [1.67, 3.278, 22.052], [-0.082, 2.951, 23.864], [8.513, 3.604, 19.499], [5.165, 0.558, 21.854], [3.419, 8.203, 23.869], [6.516, 7.001, 20.103], [1.668, 8.528, 22.055], [7.143, 9.545, 20.235], [5.17, 7.057, 23.452], [7.494, 8.814, 12.574], [7.772, 8.277, 16.896], [5.166, 1.804, 23.442], [7.986, 10.335, 17.22], [3.698, 4.295, 20.183], [-0.09, 0.51, 23.812], [1.771, 10.574, 18.907], [7.986, 5.812, 12.704], [1.741, 7.535, 20.124], [1.114, 7.884, 10.503], [8.758, 5.618, 18.986], [9.104, 6.754, 16.397], [6.915, 5.761, 23.829], [8.667, 7.058, 23.451], [3.415, 2.95, 23.871], [3.418, 4.395, 22.346], [1.665, 0.556, 21.859], [2.485, 10.664, 17.072], [3.418, 5.76, 23.821], [1.345, 6.3, 16.334], [0.521, 5.756, 14.469], [3.382, 5.691, 11.582], [7.292, 8.525, 15.013], [4.035, 3.48, 11.291], [0.006, 0.978, 18.124], [5.813, 3.121, 12.794], [6.009, 5.747, 15.21], [4.952, 1.952, 19.876], [9.029, 1.662, 15.538], [-0.333, 5.406, 17.394], [6.766, 7.03, 13.66], [8.958, 8.472, 18.605], [6.286, 3.594, 16.985], [1.289, 5.995, 11.297], [4.999, 1.308, 13.628], [5.68, 4.863, 10.889], [-0.1, 3.808, 20.258], [4.069, 3.845, 15.61], [8.189, 10.403, 14.107], [4.597, 5.528, 17.522], [3.971, 10.561, 14.781], [10.197, 4.322, 15.63]]}, "run_times": ["melt and quench of 2 cells with the learned potential PET-MAD, 64 runs (166 atoms): 2,063 to 6,118 s each on 4 vCPUs (AMD EPYC, Intel Xeon).", "r²SCAN relaxation, 128 runs (166 atoms): 125 to 1,102 s each on 16 vCPUs (AMD EPYC, Intel Xeon).", "HSE06 single point, 4 runs (166 atoms): 423 to 1,475 s each on 16 vCPUs (AMD EPYC, Intel Xeon)."]}